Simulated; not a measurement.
{"formula": "Tl4VCl6", "space_group": "P4/mnc", "property": "Bader charges", "method": {"name": "r²SCAN+U+rVV10 (U = 1 eV on V), with Bader's analysis of the density", "program": "our DFT code", "known_error": "In our tests on over 100 crystals, our DFT code's and VASP's mean charges of an element differed by 0.01 e in the median, and by about 0.3 e at most, in perchlorates, where our DFT code's match a calculation with all the electrons."}, "notes": ["A Bader charge is not an oxidation state: in a salt it's usually smaller, and in an alloy it also counts how the atoms share the space.", "Our own script averages the atoms' charges, and gives any maximum of the density on a bond between two like atoms of a non-metal or metalloid to those atoms.", "The values leave out spin–orbit coupling.", "The remaining notes are on the crystal's structure and ground state.", "In our tests on five chlorides and bromides, the gap in r²SCAN with a U was up to 1.5 eV too narrow.", "With spin–orbit coupling a gap in r²SCAN+U+rVV10 is usually too narrow, so it needn't be nearer the real one than the gap without.", "r²SCAN+U+rVV10 can choose the wrong magnetic order, or give one to a crystal that really has none."], "structure": {"cell": {"a": 8.217, "c": 8.977}, "sites": [["Tl", "8g", 0.1487, 0.6487, 0.25], ["V", "2a", 0, 0, 0], ["Cl", "4e", 0, 0, 0.2779], ["Cl", "8h", 0.1304, 0.2806, 0]], "relaxed_in": "r²SCAN+U+rVV10 (U = 1 eV on V)", "starting_structure": "a calculated one from the Alexandria database"}, "values": {"mean_charges_e": {"Tl": 0.73, "V": 1.44, "Cl": -0.73}, "mean_basin_volumes_Å3": {"Tl": 29.2, "V": 11.3, "Cl": 29.2}}, "ground_state": {"method": "r²SCAN+U+rVV10", "program": "our DFT code", "energy_above_hull_meV_per_atom": 6, "magnetic_order": "antiferromagnetic"}, "notes_on_the_results": {"notes": ["The remaining notes are on the crystal's structure and ground state.", "The spins lie 7.3 Å or more apart and hardly couple, so they would be paramagnetic at all but the lowest temperatures."]}, "run_times": {"this_property": ["Our DFT code, r²SCAN+U+rVV10 single point with Bader charges (22 atoms, 5×5×5 k-mesh, spin-polarised): 60 s on 16 vCPUs (Intel Xeon)."]}}